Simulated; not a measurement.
{"formula": "ZnGa4", "space_group": "P4/mmm", "property": "plasma frequency and Fermi velocity", "method": {"name": "r²SCAN", "program": "The DFT code and BoltzTraP2 26.3.1", "known_error": "In our tests on 28 metals, its plasma frequencies missed the measured ones by 13% in the median and were mostly too high, most of all in the magnets Fe and FeSn, at 1.7 and 2.6 times the measured."}, "notes": ["BoltzTraP2 interpolated the bands from 1368 irreducible k-points. The sums over the Fermi surface are at 300 K, without spin–orbit coupling. The plasma frequency is Drude's, unscreened. All electrons are taken to have one mean free path λ, which isn't calculated. Correlations that make electrons heavier are left out."], "caution": "The crystal's structure or ground state is in some doubt; see the notes after the results.", "structure": {"cell": {"a": 5.883, "c": 2.673}, "sites": [["Zn", "1a", 0, 0, 0], ["Ga", "4k", 0.2778, 0.2778, 0.5]], "relaxed_in": "r²SCAN", "starting_structure": "a calculated one from the Alexandria database"}, "values": {"plasma_frequency_eV": 8.28, "rms_fermi_velocity_1e5_m_per_s": 11.5, "resistivity_times_mean_free_path_1e-16_ohm_m2": 8.73, "lowest_plasma_frequency_eV": 7.69, "highest_plasma_frequency_eV": 9.35, "resistivity_times_mean_free_path_along_best_axis_1e-16_ohm_m2": 6.93, "resistivity_times_mean_free_path_along_worst_axis_1e-16_ohm_m2": 10.0}, "ground_state": {"method": "r²SCAN", "program": "dft", "energy_above_hull_meV_per_atom": 98, "magnetic_order": "none"}, "notes_on_the_results": {"notes": ["The plasma frequency is 7.69 eV in the ab plane and 9.35 along c, with a root mean square of 8.28. On their own k-mesh, these sums have 0.37 states per eV and atom at the Fermi level.", "The resistivity times λ is 10.0 × 10⁻¹⁶ Ω m² in the ab plane and 6.93 along c, with a harmonic mean of 8.73.", "The remaining notes are on the crystal's structure and ground state.", "The crystal's relaxation moved far from the starting structure.", "The crystal's relaxation began in space group P4/mcc with 10 atoms in the primitive cell, and ended within 0.03 Å of the higher symmetry of space group P4/mmm."]}, "run_times": {"this_property": ["r²SCAN single point with band energies, 5 runs (5 atoms, 450 k-points): from 10 s (bands at 96 k-points) to 16 s (bands at 320 k-points) on 4 vCPUs (AMD EPYC), summing to 65 s.", "r²SCAN single point with band energies, 2 runs (5 atoms, 450 k-points): 7 s (bands at 525 k-points) and 11 s (bands at 1,368 k-points) on 16 vCPUs (AMD EPYC).", "BoltzTraP2, band interpolation and Boltzmann transport, 4 runs (5 atoms): from 13 s (5 bands, 96 irreducible k-points) to 18 s (6 bands, 1,368 irreducible k-points) on 4 vCPUs (AMD EPYC), summing to 62 s.", "Together these used 13 vCPU-minutes."]}}